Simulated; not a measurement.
{"formula": "DyPtP", "space_group": "P-6m2", "property": "orbital make-up of the electronic states", "method": {"name": "r²SCAN, with Löwdin's projections of the states", "program": "our DFT code", "known_error": "In our tests on 61 crystals, our DFT code and VASP agreed within 0.05 eV on a centre and 1 point on a share nine times in ten, but another choice of orbitals often changes a share by 10 to 60% of itself, and typically moves a centre by 0.1 eV, or by 0.3 for an early metal's d and 0.7 for a metal's p."}, "notes": ["Our DFT code projects the states on free atoms' orbitals, made orthogonal by Löwdin's method, and our own script averages over energy, so counts and shares are approximate.", "A shell's centre is the mean energy of the middle 80% of its filled states, over all its element's atoms, and its marks are the means around their 10% and 90% points. Its count includes its share of the bonds, so a formally empty shell has one too.", "Energies are from the Fermi level, and states are counted down to −12 eV, or −17 for Dy 5d and P 3p. A shell may have gaps between its marks, so its centre is a mean and needn't be a level. Weight in a distant band can pull a mark far out, and the centre too.", "Densities of states are of both spins, and are converged to about 5%, except beside narrow peaks and in dips. Those at the Fermi level are averaged over about 0.1 eV, so beside a steep edge they take in its tail.", "The rest of the states lies in shells that aren't named, such as most elements' outer s, or in no orbital, as between the atoms. Most metals' empty p shells aren't projected on, so their neighbours' counts and shares take in part of that weight.", "The d shell of Dy is wide enough to take in part of the neighbours' states, so its weight in the filled states and at the Fermi level can be too high.", "These states are calculated without spin–orbit coupling, which would split Pt 5d.", "The remaining notes are on the crystal's structure and ground state.", "Dy is calculated as trivalent, with its 4f electrons held in the core, so their moment and levels are left out. Its PAW file is pslibrary's, regenerated with an added f projector that was set by agreement with VASP.", "The ground state's values with spin–orbit coupling are our DFT code's without it, plus the changes that VASP finds in r²SCAN, since our DFT code can't add it with our PAW files that hold 4f electrons in the core."], "caution": "The crystal's structure or ground state is in some doubt; see the notes after the results.", "structure": {"cell": {"a": 4.1, "c": 3.888}, "sites": [["Dy", "1a", 0, 0, 0], ["Pt", "1d", "1/3", "2/3", 0.5], ["P", "1f", "2/3", "1/3", 0.5]], "relaxed_in": "r²SCAN", "starting_structure": "a calculated one from the Materials Project"}, "values": {"filled_shells": {"Dy 5d": {"electrons_per_atom": 2.1, "centre_eV": -3.22, "lower_mark_eV": null, "upper_mark_eV": -0.4}, "Pt 5d": {"electrons_per_atom": 8.9, "centre_eV": -4.05, "lower_mark_eV": -6.1, "upper_mark_eV": -1.8}, "P 3p": {"electrons_per_atom": 3.8, "centre_eV": -4.15, "lower_mark_eV": -6.8, "upper_mark_eV": -1.0}}, "states_at_the_fermi_level_per_eV_per_atom": 0.36, "mean_states_per_eV_per_atom_in_ranges_from_the_fermi_level": {"−1.5 to 0 eV": 0.51, "−0.3 to 0 eV": 0.41, "0 to 0.3 eV": 0.31, "0 to 1.5 eV": 0.37}, "shares_at_the_fermi_level_percent": {"Dy 5d": 50, "P 3p": 17, "Pt 5d": 16, "the rest": 16}, "states_at_the_fermi_level_per_eV_per_atom_of_its_element": {"Dy 5d": 0.54, "Pt 5d": 0.17, "P 3p": 0.19}}, "ground_state": {"method": "r²SCAN", "program": "our DFT code", "energy_above_hull_meV_per_atom": 0, "magnetic_order_without_4f_moments": "none"}, "notes_on_the_results": {"notes": ["Part of Dy 5d lies far down, among the s bands, which pull its lower mark down to −8.8 eV, so that isn't given as a value.", "Within 1.5 eV of the Fermi level the density of states, per eV and atom and averaged over about 0.1 eV, is highest (0.84) at −1.45 eV. It stays above half of that from −2.93 to −0.68 eV, which reaches beyond those 1.5 eV. Within 1.5 eV of the Fermi level it is lowest (0.25) at +0.50 eV.", "The remaining notes are on the crystal's structure and ground state.", "Only estimates put some other structures of this formula higher, so one may still be lower. They rest on stored DFT results in VASP's r²SCAN, shifted by a fit to the scale of our DFT code's r²SCAN. Only the shift depends on structures that a learned potential relaxed."]}, "run_times": {"this_property": ["Our DFT code, r²SCAN single point with density of states (3 atoms, 900 k-points, 6,137-point k-mesh for the density of states): 22 s on 4 vCPUs (AMD EPYC)."]}}